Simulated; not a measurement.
{"formula": "Mg3RhIr2In3", "space_group": "P-62m", "property": "optical response and colour of a metal", "method": {"name": "r²SCAN", "program": "dft", "known_error": "In our tests on 21 metals, its reflectance near 633 nm missed the measured one by 4 percentage points in the median, but by 19 to 28 in copper, TiN and AuAl₂, and in an earlier test by 38 in VN."}, "notes": ["The spectrum is that of independent particles, without local fields or spin–orbit coupling. The free electrons' damping isn't calculated, but taken as 0.1 eV. The transitions between bands are smeared by 0.1 eV, and their lifetimes, which would smooth peaks and dips, are left out.", "A reflectance is a flat surface's at normal incidence, and the colour is that of its mirror reflection in daylight. They and ε are means over polarisations. The film is free-standing and has that mean ε, and the sunlight is AM1.5G. The sphere is far smaller than the wavelength, and a value for a range is a mean over photon energy.", "The lowest plasmon is taken as the first energy at which ε₁ rises through zero with an ε₂ under 2, or under 5 if that zero is sharp. The strongest peak of energy loss can lie far higher. Over 8 eV ε₁ often grazes zero, so the plasmon can be many eV wide, and another zero could have counted. Its energy hasn't been tested against measurement."], "structure": {"cell": {"a": 7.661, "c": 3.139}, "sites": [["Mg", "3f", 0.3855, 0, 0], ["Rh", "1a", 0, 0, 0], ["Ir", "2d", "1/3", "2/3", 0.5], ["In", "3g", 0.7122, 0, 0.5]], "relaxed_in": "r²SCAN", "starting_structure": "a calculated one from the Alexandria database"}, "values": {"unscreened_plasma_energy_of_free_electrons_eV": 5.47, "least_unscreened_plasma_energy_over_polarisations_eV": 3.81, "polarisation_of_plasmon_and_onset": "across c", "lowest_plasmon_eV": 14.5, "interband_onset_eV": null, "reflectance_percent": {"450 nm": 50, "550 nm": 54, "633 nm": 53, "650 nm": 53}, "permittivity_at_633_nm": {"ε1": -1.6, "ε2": 15}, "interband_ε2": {"0.5 eV": 24, "0.75 eV": 25, "1 eV": 34, "1.25 eV": 27, "1.5 eV": 16, "2 eV": 15, "3 eV": 11, "5 eV": 7.0}, "plasmonic_quality_−ε1/ε2_at_633_nm": 0.11, "colour_CIELAB": {"L*": 78, "a*": -1, "b*": 4, "C*": 4}, "sunlight_absorbed_by_an_opaque_piece_percent": 38, "daylight_through_a_10_nm_film_percent": 29, "width_of_hyperbolic_range_eV": 0.0, "absorption_of_a_small_sphere_in_water_um2_per_um3": {"400 to 700 nm": 19, "700 to 1350 nm": 5.3}, "mean_interband_ε2_from_800_to_2500_nm": 26}, "ground_state": {"method": "r²SCAN", "program": "dft", "energy_above_hull_meV_per_atom": 81, "magnetic_order": "none"}, "notes_on_the_results": {"notes": ["The free electrons' plasma energy is 5.47 eV (6.1 across c and 3.8 along c). The plasmon is given for light polarised across c, where the crystal conducts best. That polarisation's ε₁ first rises through zero at 5.95 eV, but with an ε₂ of 5.0 that is too damped to count as a plasmon. With such a loss a zero counts only if its width is under a fifth of its energy, and this one's width is 1.74 eV. The lowest zero that is sharp, or has little loss, is the plasmon at 14.50 eV. By axis, the lowest plasmons are: none under 8 eV (a zero at 5.95 eV is too damped) across c and 6.56 eV (a zero at 0.61 eV is too damped) along c.", "Up to 8 eV, the mean ε₂ of the transitions between bands has a local peak of 36 at 1.1 eV. For light polarised across c, the ε₂ of the transitions between bands is already over 1 at 0.3 eV, the lowest energy that is looked at, so no onset is given. A clear window, in which it stays under 1 just above the plasmon, is looked for only where the plasmon lies under 5 eV.", "At 633 nm, by axis, ε is −4.8 + 14i across c and 4.6 + 17i along c. Depending on the polarisation, it reflects 56% across c and 47% along c, a contrast of 9 points.", "The absorption of a small sphere of it in water has no strong, clear peak between 0.5 and 5 eV, but rises to 75 μm² per μm³ by 5 eV. The sphere's plasmon needs ε₁ near −3.5 and a small ε₂.", "From 1.56 eV to 4.40 eV, ε₁ is negative for one polarisation and positive for another, and that is the widest of several such stretches. But to count as hyperbolic it has to be larger in size than ε₂ in both, and no such range is 0.05 eV wide. Within that stretch it comes nearest at 1.92 eV, where ε is −5.1 + 14i across c and 4.7 + 17i along c."]}, "run_times": {"this_property": ["r²SCAN single point with independent-particle optics (9 atoms, 504 k-points, 126 bands, k·p interpolation between the k-points): 97 s on 4 vCPUs (Intel Xeon)."]}}